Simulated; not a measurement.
{"series": "Monolayers with Cu on the site of a cation", "what_changes": "the host", "about": "These values are gathered from the members' own records, and the series may have further members that aren't given here. A pair of members is compared in the methods that have both. The methods disagree on it if two put it in opposite orders, each by more than any stated margin, and it's otherwise too close to tell if one is within that margin. Signs are counted likewise. A percentage is null where the mean size is within the margin. Agreement between methods doesn't show that they're right.", "quantities": [{"quantity": "the neutral defect's formation energy, with every element from its own phase, in eV", "methods_and_checks": ["Plane-wave DFT, of single defects or pairs in free-standing monolayers, in cells of 72 to 252 sites at Γ, with no spin–orbit coupling. Each charge's lowest shape and spin was searched for, and charged cells are corrected to a lone defect. HSE06, r²SCAN+rVV10 and rev-vdW-DF2 are relaxed on their own lattices. The screened hybrid, whose exact exchange follows the sheet's screening, is a single point on HSE06's structure. X_Y is X on a site of Y, v a vacancy, ad an adatom and i an interstitial. The levels missed their lab check, by about 15% of the gap against 12 that were measured on substrates, and ordered those no better than chance. HSE06's type of doping was right in 24 of 26 cases. No formation energy was checked against a measurement."], "members": [{"member": "Cu_Mo in MoS₂", "HSE06": 6.47, "r²SCAN+rVV10": 6.02, "rev-vdW-DF2": 6.11}, {"member": "Cu_W in WS₂", "HSE06": 6.19, "r²SCAN+rVV10": 5.71, "rev-vdW-DF2": 5.6}, {"member": "Cu_W in WSe₂", "note": "At the charge 0, r²SCAN+rVV10 has another shape or spin than HSE06, and rev-vdW-DF2 starts from that.", "HSE06": 4.93, "r²SCAN+rVV10": 4.59, "rev-vdW-DF2": 4.51}, {"member": "Cu_Mo in MoSe₂", "HSE06": 5.17, "r²SCAN+rVV10": 4.87, "rev-vdW-DF2": 4.94}, {"member": "Cu_Mo in MoTe₂", "note": "At the charge 0, r²SCAN+rVV10 has another shape or spin than HSE06, and rev-vdW-DF2 starts from that.", "HSE06": 3.49, "r²SCAN+rVV10": 3.31, "rev-vdW-DF2": 3.32}, {"member": "Cu_B in h-BN", "note": "The defect bends or strains the whole cell, so its energies depend on the cell's size, and a substrate would change them.", "HSE06": 7.79, "r²SCAN+rVV10": 7.58, "rev-vdW-DF2": 7.48}, {"member": "Cu_In in InSe", "HSE06": 1.49, "r²SCAN+rVV10": 1.89, "rev-vdW-DF2": 1.57}, {"member": "Cu_Hf in HfS₂", "HSE06": 6.89, "r²SCAN+rVV10": 7.06, "rev-vdW-DF2": 6.51}, {"member": "Cu_Zr in ZrS₂", "note": "At the charge 0, r²SCAN+rVV10 has another shape or spin than HSE06, and rev-vdW-DF2 starts from that.", "HSE06": 6.71, "r²SCAN+rVV10": 6.87, "rev-vdW-DF2": 6.34}, {"member": "Cu_Hf in HfSe₂", "note": "The defect overlaps its images, so this value depends on the cell's size. In r²SCAN+rVV10 it moves by +0.25 eV from Γ to the zone's boundary. In r²SCAN+rVV10, rev-vdW-DF2 and r²SCAN+rVV10 in the large cell a carrier spreads over the cell, unlike in HSE06. At the charge 0, r²SCAN+rVV10 has another shape or spin than HSE06, and rev-vdW-DF2 starts from that.", "HSE06": 5.94, "r²SCAN+rVV10": 5.77, "rev-vdW-DF2": 5.01}, {"member": "Cu_Zr in ZrSe₂", "note": "The defect overlaps its images, so this value depends on the cell's size. In r²SCAN+rVV10 it moves by +0.27 eV from Γ to the zone's boundary. In r²SCAN+rVV10 and rev-vdW-DF2 a carrier spreads over the cell, unlike in HSE06. At the charge 0, r²SCAN+rVV10 has another shape or spin than HSE06, and rev-vdW-DF2 starts from that.", "HSE06": 5.85, "r²SCAN+rVV10": 5.97, "rev-vdW-DF2": 5.19}, {"member": "Cu_Pt in PtSe₂", "note": "Its reservoir is a metal that HSE06 suits poorly.", "HSE06": 2.51, "r²SCAN+rVV10": 1.89, "rev-vdW-DF2": 1.77}, {"member": "Cu_Sn in SnS₂", "note": "At the charge 0, r²SCAN+rVV10 has another shape or spin than HSE06, and rev-vdW-DF2 starts from that.", "HSE06": 2.76, "r²SCAN+rVV10": 2.7, "rev-vdW-DF2": 2.39}, {"member": "Cu_Sn in SnSe₂", "note": "A carrier spreads over the cell, so this value depends on the cell's size. In r²SCAN+rVV10 it moves by +0.08 eV from Γ to the zone's boundary. At the charge 0, r²SCAN+rVV10 has another shape or spin than HSE06, and rev-vdW-DF2 starts from that.", "HSE06": 1.97, "r²SCAN+rVV10": 2.2, "rev-vdW-DF2": 1.9}, {"member": "Cu_Pd in PdSe₂", "note": "Its reservoir is a metal that HSE06 suits poorly.", "HSE06": 1.19, "r²SCAN+rVV10": 0.94, "rev-vdW-DF2": 0.94}, {"member": "Cu_Ga in GaSe", "note": "At the charge 0, r²SCAN+rVV10 has another shape or spin than HSE06, and rev-vdW-DF2 starts from that.", "HSE06": 1.77, "r²SCAN+rVV10": 1.85, "rev-vdW-DF2": 1.66}, {"member": "Cu_Ga in GaS", "note": "At the charge 0, r²SCAN+rVV10 has another shape or spin than HSE06, and rev-vdW-DF2 starts from that.", "HSE06": 1.84, "r²SCAN+rVV10": 1.89, "rev-vdW-DF2": 1.7}, {"member": "Cu_Ga in GaTe", "HSE06": 1.53, "r²SCAN+rVV10": 1.54, "rev-vdW-DF2": 1.36}, {"member": "Cu_Sn in SnO", "HSE06": 1.06, "r²SCAN+rVV10": 1.54, "rev-vdW-DF2": 1.76}, {"member": "Cu_Sn in SnS", "HSE06": 0.94, "r²SCAN+rVV10": 1.07, "rev-vdW-DF2": 1.19}, {"member": "Cu_Sn in SnSe", "note": "A carrier spreads over the cell, so this value depends on the cell's size. In r²SCAN+rVV10 it moves by +0.18 eV from Γ to the zone's boundary.", "HSE06": 0.81, "r²SCAN+rVV10": 1.01, "rev-vdW-DF2": 1.05}, {"member": "Cu_Ge in GeS", "HSE06": 0.57, "r²SCAN+rVV10": 0.6, "rev-vdW-DF2": 0.72}, {"member": "Cu_Ge in GeSe", "note": "In rev-vdW-DF2 a carrier spreads over the cell, unlike in HSE06.", "HSE06": 0.38, "r²SCAN+rVV10": 0.49, "rev-vdW-DF2": 0.56}, {"member": "Cu_Pd in PdS₂", "note": "Its reservoir is a metal that HSE06 suits poorly.", "HSE06": 1.11, "r²SCAN+rVV10": 0.85, "rev-vdW-DF2": 0.88}], "agreement": {"margin": 0.1, "all methods": {"on_each_member's_sign": {"agree": 24, "disagree": 0}, "on_each_pair's_order": {"agree": 250, "disagree": 9, "too_close_to_tell": 17}}, "r²SCAN+rVV10 against HSE06": {"on_each_member's_sign": {"agree": 24, "disagree": 0}, "on_each_pair's_order": {"agree": 255, "disagree": 6, "too_close_to_tell": 15}, "mean_difference": -0.0479, "mean_absolute_difference_as_percent_of_the_mean_size": 6.9, "mean_absolute_difference_in_changes_between_members_as_percent_of_their_mean_size": 11.6}, "rev-vdW-DF2 against HSE06": {"on_each_member's_sign": {"agree": 24, "disagree": 0}, "on_each_pair's_order": {"agree": 257, "disagree": 8, "too_close_to_tell": 11}, "mean_difference": -0.204, "mean_absolute_difference_as_percent_of_the_mean_size": 10.2, "mean_absolute_difference_in_changes_between_members_as_percent_of_their_mean_size": 14.4}}}, {"quantity": "the (+1/0) level, in eV above the middle of each method's own gap", "methods_and_checks": ["Plane-wave DFT, of single defects or pairs in free-standing monolayers, in cells of 72 to 252 sites at Γ, with no spin–orbit coupling. Each charge's lowest shape and spin was searched for, and charged cells are corrected to a lone defect. HSE06, r²SCAN+rVV10 and rev-vdW-DF2 are relaxed on their own lattices. The screened hybrid, whose exact exchange follows the sheet's screening, is a single point on HSE06's structure. X_Y is X on a site of Y, v a vacancy, ad an adatom and i an interstitial. The levels missed their lab check, by about 15% of the gap against 12 that were measured on substrates, and ordered those no better than chance. HSE06's type of doping was right in 24 of 26 cases. No formation energy was checked against a measurement."], "members": [{"member": "Cu_Mo in MoS₂", "note": "HSE06's gap is 2.22 eV.", "HSE06": -0.82, "screened hybrid": -0.78, "r²SCAN+rVV10": -0.72, "rev-vdW-DF2": -0.54}, {"member": "Cu_W in WS₂", "note": "HSE06's gap is 2.36 eV.", "HSE06": -0.81, "screened hybrid": -0.79, "r²SCAN+rVV10": -0.77, "rev-vdW-DF2": -0.76}, {"member": "Cu_W in WSe₂", "note": "HSE06's gap is 2.08 eV. At the charge +1, r²SCAN+rVV10 has another shape or spin than HSE06, and rev-vdW-DF2 starts from that. At the charge 0, r²SCAN+rVV10 has another shape or spin than HSE06, and rev-vdW-DF2 starts from that.", "HSE06": -0.87, "screened hybrid": -0.85, "r²SCAN+rVV10": -0.77, "rev-vdW-DF2": -0.78}, {"member": "Cu_Mo in MoSe₂", "note": "HSE06's gap is 1.98 eV.", "HSE06": -0.79, "screened hybrid": -0.77, "r²SCAN+rVV10": -0.74, "rev-vdW-DF2": -0.67}, {"member": "Cu_Mo in MoTe₂", "note": "HSE06's gap is 1.57 eV. At the charge 0, r²SCAN+rVV10 has another shape or spin than HSE06, and rev-vdW-DF2 starts from that.", "HSE06": -0.47, "screened hybrid": -0.39, "r²SCAN+rVV10": -0.45, "rev-vdW-DF2": -0.49}, {"member": "Cu_B in h-BN", "note": "No such level was found in or near the gap."}, {"member": "Cu_In in InSe", "note": "HSE06's gap is 2.27 eV.", "HSE06": -1.11, "screened hybrid": -1.07, "r²SCAN+rVV10": -1.02, "rev-vdW-DF2": -0.82}, {"member": "Cu_Hf in HfS₂", "note": "HSE06's gap is 2.18 eV.", "HSE06": -0.83, "screened hybrid": -0.84, "r²SCAN+rVV10": -0.74, "rev-vdW-DF2": -0.63}, {"member": "Cu_Zr in ZrS₂", "note": "HSE06's gap is 2.05 eV. At the charge 0, r²SCAN+rVV10 has another shape or spin than HSE06, and rev-vdW-DF2 starts from that.", "HSE06": -0.07, "screened hybrid": -0.18, "r²SCAN+rVV10": -0.19, "rev-vdW-DF2": -0.11}, {"member": "Cu_Hf in HfSe₂", "note": "HSE06's gap is 1.36 eV. At the charge 0, r²SCAN+rVV10 has another shape or spin than HSE06, and rev-vdW-DF2 starts from that. At the charge +1 the carrier is lower when spread over the cell in HSE06, where a higher state that holds it is counted.", "HSE06": -0.94, "screened hybrid": -0.91}, {"member": "Cu_Zr in ZrSe₂", "note": "HSE06's gap is 1.21 eV. In r²SCAN+rVV10, rev-vdW-DF2 and r²SCAN+rVV10 with spin–orbit coupling a carrier spreads over the cell, unlike in HSE06. At the charge 0, r²SCAN+rVV10 has another shape or spin than HSE06, and rev-vdW-DF2 starts from that. In HSE06 the charge 0 is never the lowest (negative U).", "HSE06": -0.12, "screened hybrid": -0.25, "r²SCAN+rVV10": -0.29, "rev-vdW-DF2": -0.32}, {"member": "Cu_Pt in PtSe₂", "note": "HSE06's gap is 1.98 eV. At the charge +1, r²SCAN+rVV10 has another shape or spin than HSE06, and rev-vdW-DF2 starts from that.", "HSE06": -0.98, "screened hybrid": -0.98, "r²SCAN+rVV10": -0.88, "rev-vdW-DF2": -0.73}, {"member": "Cu_Sn in SnS₂", "note": "HSE06's gap is 2.52 eV. At the charge 0, r²SCAN+rVV10 has another shape or spin than HSE06, and rev-vdW-DF2 starts from that. At the charge +1 the same atoms were 0.3 eV lower as another defect, in HSE06, which isn't counted.", "HSE06": -0.33, "screened hybrid": -0.25, "r²SCAN+rVV10": -0.58, "rev-vdW-DF2": -0.52}, {"member": "Cu_Sn in SnSe₂", "note": "HSE06's gap is 1.52 eV. A carrier spreads over the cell, so this is a shallow, band-like level whose depth is mostly set by the cell's size, above all in the screened hybrid. In r²SCAN+rVV10 it moves by +0.01 eV from Γ to the zone's boundary. At the charge 0, r²SCAN+rVV10 has another shape or spin than HSE06, and rev-vdW-DF2 starts from that. In the screened hybrid the charge 0 is never the lowest (negative U).", "HSE06": 0.43, "screened hybrid": 0.46, "r²SCAN+rVV10": 0.14, "rev-vdW-DF2": 0.36}, {"member": "Cu_Pd in PdSe₂", "note": "HSE06's gap is 2.21 eV.", "HSE06": -0.89, "screened hybrid": -0.78, "r²SCAN+rVV10": -0.69, "rev-vdW-DF2": -0.58}, {"member": "Cu_Ga in GaSe", "note": "HSE06's gap is 2.85 eV. At the charge +1, r²SCAN+rVV10 has another shape or spin than HSE06, and rev-vdW-DF2 starts from that. At the charge 0, r²SCAN+rVV10 has another shape or spin than HSE06, and rev-vdW-DF2 starts from that.", "HSE06": -1.49, "screened hybrid": -1.45, "r²SCAN+rVV10": -1.6, "rev-vdW-DF2": -1.24}, {"member": "Cu_Ga in GaS", "note": "HSE06's gap is 3.24 eV. At the charge 0, r²SCAN+rVV10 has another shape or spin than HSE06, and rev-vdW-DF2 starts from that.", "HSE06": -1.58, "screened hybrid": -1.57, "r²SCAN+rVV10": -1.72, "rev-vdW-DF2": -1.57}, {"member": "Cu_Ga in GaTe", "note": "HSE06's gap is 2.17 eV. In HSE06 and the screened hybrid the perfect sheet's own level for trapped holes is deeper than this one or within 0.2 eV of it, so in this step the defect holds them little better, if at all.", "HSE06": -1.35, "screened hybrid": -1.34, "r²SCAN+rVV10": -1.22, "rev-vdW-DF2": -1.02}, {"member": "Cu_Sn in SnO", "note": "HSE06's gap is 3.99 eV. In HSE06 and the screened hybrid the perfect sheet's own level for trapped holes is deeper than this one or within 0.2 eV of it, so in this step the defect holds them little better, if at all. At the charge +1, r²SCAN+rVV10 has another shape or spin than HSE06, and rev-vdW-DF2 starts from that.", "HSE06": -2.02, "screened hybrid": -2.03, "r²SCAN+rVV10": -1.94, "rev-vdW-DF2": -1.59}, {"member": "Cu_Sn in SnS", "note": "HSE06's gap is 2.23 eV.", "HSE06": -0.6, "screened hybrid": -0.84, "r²SCAN+rVV10": -0.96, "rev-vdW-DF2": -0.84}, {"member": "Cu_Sn in SnSe", "note": "HSE06's gap is 1.60 eV. A carrier spreads over the cell at one of the two charges, so this value depends on the cell's size. In r²SCAN+rVV10 it moves by +0.14 eV from Γ to the zone's boundary. At the charge +1 the carrier is lower when spread over the cell in r²SCAN+rVV10, where a higher state that holds it is counted.", "HSE06": -0.74, "screened hybrid": -0.84, "r²SCAN+rVV10": -0.98}, {"member": "Cu_Ge in GeS", "note": "HSE06's gap is 2.46 eV. The defect overlaps its images, so this value depends on the cell's size. In r²SCAN+rVV10 it moves by -0.19 eV from Γ to the zone's boundary. At the charge +1, r²SCAN+rVV10 has another shape or spin than HSE06, and rev-vdW-DF2 starts from that.", "HSE06": -1.15, "screened hybrid": -1.29, "r²SCAN+rVV10": -1.22, "rev-vdW-DF2": -0.98}, {"member": "Cu_Ge in GeSe", "note": "No such level was found in or near the gap."}, {"member": "Cu_Pd in PdS₂", "note": "HSE06's gap is 2.19 eV.", "HSE06": -1.1, "screened hybrid": -0.94, "r²SCAN+rVV10": -0.84, "rev-vdW-DF2": -0.75}], "agreement": {"margin": 0.1, "all methods": {"on_each_member's_sign": {"agree": 21, "disagree": 0, "too_close_to_tell": 1}, "on_each_pair's_order": {"agree": 163, "disagree": 12, "too_close_to_tell": 56}}, "screened hybrid against HSE06": {"on_each_member's_sign": {"agree": 21, "disagree": 0, "too_close_to_tell": 1}, "on_each_pair's_order": {"agree": 181, "disagree": 0, "too_close_to_tell": 50}, "mean_difference": -0.00227, "mean_absolute_difference_as_percent_of_the_mean_size": 7.3, "mean_absolute_difference_in_changes_between_members_as_percent_of_their_mean_size": 16.4}, "r²SCAN+rVV10 against HSE06": {"on_each_member's_sign": {"agree": 20, "disagree": 0, "too_close_to_tell": 1}, "on_each_pair's_order": {"agree": 163, "disagree": 11, "too_close_to_tell": 36}, "mean_difference": -0.0233, "mean_absolute_difference_as_percent_of_the_mean_size": 16.2, "mean_absolute_difference_in_changes_between_members_as_percent_of_their_mean_size": 31.7}, "rev-vdW-DF2 against HSE06": {"on_each_member's_sign": {"agree": 19, "disagree": 0, "too_close_to_tell": 1}, "on_each_pair's_order": {"agree": 142, "disagree": 5, "too_close_to_tell": 43}, "mean_difference": 0.119, "mean_absolute_difference_as_percent_of_the_mean_size": 21.8, "mean_absolute_difference_in_changes_between_members_as_percent_of_their_mean_size": 36.4}}}, {"quantity": "the (0/-1) level, in eV above the middle of each method's own gap", "methods_and_checks": ["Plane-wave DFT, of single defects or pairs in free-standing monolayers, in cells of 72 to 252 sites at Γ, with no spin–orbit coupling. Each charge's lowest shape and spin was searched for, and charged cells are corrected to a lone defect. HSE06, r²SCAN+rVV10 and rev-vdW-DF2 are relaxed on their own lattices. The screened hybrid, whose exact exchange follows the sheet's screening, is a single point on HSE06's structure. X_Y is X on a site of Y, v a vacancy, ad an adatom and i an interstitial. The levels missed their lab check, by about 15% of the gap against 12 that were measured on substrates, and ordered those no better than chance. HSE06's type of doping was right in 24 of 26 cases. No formation energy was checked against a measurement."], "members": [{"member": "Cu_Mo in MoS₂", "note": "HSE06's gap is 2.22 eV.", "HSE06": 0.22, "screened hybrid": 0.27, "r²SCAN+rVV10": 0.21, "rev-vdW-DF2": 0.18}, {"member": "Cu_W in WS₂", "note": "HSE06's gap is 2.36 eV.", "HSE06": 0.16, "screened hybrid": 0.18, "r²SCAN+rVV10": 0.23, "rev-vdW-DF2": 0.39}, {"member": "Cu_W in WSe₂", "note": "HSE06's gap is 2.08 eV. At the charge 0, r²SCAN+rVV10 has another shape or spin than HSE06, and rev-vdW-DF2 starts from that.", "HSE06": 0.08, "screened hybrid": 0.11, "r²SCAN+rVV10": 0.1, "rev-vdW-DF2": 0.22}, {"member": "Cu_Mo in MoSe₂", "note": "HSE06's gap is 1.98 eV.", "HSE06": 0.26, "screened hybrid": 0.27, "r²SCAN+rVV10": 0.25, "rev-vdW-DF2": 0.2}, {"member": "Cu_Mo in MoTe₂", "note": "HSE06's gap is 1.57 eV. At the charge 0, r²SCAN+rVV10 has another shape or spin than HSE06, and rev-vdW-DF2 starts from that. At the charge -1, r²SCAN+rVV10 has another shape or spin than HSE06, and rev-vdW-DF2 starts from that.", "HSE06": 0.07, "screened hybrid": 0.14, "r²SCAN+rVV10": 0.16, "rev-vdW-DF2": -0.01}, {"member": "Cu_B in h-BN", "note": "HSE06's gap is 5.67 eV.", "HSE06": 0.01, "screened hybrid": 0.25, "r²SCAN+rVV10": 0.05, "rev-vdW-DF2": 0.16}, {"member": "Cu_In in InSe", "note": "HSE06's gap is 2.27 eV.", "HSE06": 0.6, "screened hybrid": 0.44, "r²SCAN+rVV10": 0.3, "rev-vdW-DF2": 0.48}, {"member": "Cu_Hf in HfS₂", "note": "HSE06's gap is 2.18 eV.", "HSE06": -0.12, "screened hybrid": -0.3, "r²SCAN+rVV10": -0.5, "rev-vdW-DF2": -0.48}, {"member": "Cu_Zr in ZrS₂", "note": "HSE06's gap is 2.05 eV. At the charge 0, r²SCAN+rVV10 has another shape or spin than HSE06, and rev-vdW-DF2 starts from that. At the charge -1, r²SCAN+rVV10 has another shape or spin than HSE06, and rev-vdW-DF2 starts from that.", "HSE06": 0.1, "screened hybrid": 0.09, "r²SCAN+rVV10": -0.18, "rev-vdW-DF2": -0.2}, {"member": "Cu_Hf in HfSe₂", "note": "HSE06's gap is 1.36 eV. The defect overlaps its images, so this value depends on the cell's size. In r²SCAN+rVV10 it moves by -0.20 eV from Γ to the zone's boundary. In r²SCAN+rVV10, rev-vdW-DF2, r²SCAN+rVV10 with spin–orbit coupling and r²SCAN+rVV10 in the large cell a carrier spreads over the cell, unlike in HSE06. At the charge 0, r²SCAN+rVV10 has another shape or spin than HSE06, and rev-vdW-DF2 starts from that.", "HSE06": -0.33, "screened hybrid": -0.5, "r²SCAN+rVV10": -0.29, "rev-vdW-DF2": -0.1}, {"member": "Cu_Zr in ZrSe₂", "note": "HSE06's gap is 1.21 eV. The defect overlaps its images, so this value depends on the cell's size. In r²SCAN+rVV10 it moves by -0.24 eV from Γ to the zone's boundary. In r²SCAN+rVV10, rev-vdW-DF2 and r²SCAN+rVV10 with spin–orbit coupling a carrier spreads over the cell, unlike in HSE06. At the charge 0, r²SCAN+rVV10 has another shape or spin than HSE06, and rev-vdW-DF2 starts from that. At the charge -1, r²SCAN+rVV10 has another shape or spin than HSE06, and rev-vdW-DF2 starts from that. In HSE06 the charge 0 is never the lowest (negative U).", "HSE06": -0.2, "screened hybrid": -0.16, "r²SCAN+rVV10": -0.26, "rev-vdW-DF2": -0.08}, {"member": "Cu_Pt in PtSe₂", "note": "HSE06's gap is 1.98 eV.", "HSE06": -0.02, "screened hybrid": 0.11, "r²SCAN+rVV10": 0.15, "rev-vdW-DF2": 0.29}, {"member": "Cu_Sn in SnS₂", "note": "HSE06's gap is 2.52 eV. At the charge 0, r²SCAN+rVV10 has another shape or spin than HSE06, and rev-vdW-DF2 starts from that.", "HSE06": 0.22, "screened hybrid": -0.05, "r²SCAN+rVV10": 0.11, "rev-vdW-DF2": 0.34}, {"member": "Cu_Sn in SnSe₂", "note": "HSE06's gap is 1.52 eV. A carrier spreads over the cell at one of the two charges, so this value depends on the cell's size. In r²SCAN+rVV10 it moves by -0.05 eV from Γ to the zone's boundary. At the charge 0, r²SCAN+rVV10 has another shape or spin than HSE06, and rev-vdW-DF2 starts from that. At the charge -1, r²SCAN+rVV10 has another shape or spin than HSE06, and rev-vdW-DF2 starts from that. In the screened hybrid the charge 0 is never the lowest (negative U).", "HSE06": 0.54, "screened hybrid": 0.21, "r²SCAN+rVV10": 0.27, "rev-vdW-DF2": 0.46}, {"member": "Cu_Pd in PdSe₂", "note": "HSE06's gap is 2.21 eV.", "HSE06": 0.88, "screened hybrid": 0.94, "r²SCAN+rVV10": 0.87, "rev-vdW-DF2": 0.77}, {"member": "Cu_Ga in GaSe", "note": "HSE06's gap is 2.85 eV. At the charge 0, r²SCAN+rVV10 has another shape or spin than HSE06, and rev-vdW-DF2 starts from that.", "HSE06": 0.06, "screened hybrid": -0.16, "r²SCAN+rVV10": -0.03, "rev-vdW-DF2": 0.23}, {"member": "Cu_Ga in GaS", "note": "HSE06's gap is 3.24 eV. At the charge 0, r²SCAN+rVV10 has another shape or spin than HSE06, and rev-vdW-DF2 starts from that.", "HSE06": 0.12, "screened hybrid": -0.07, "r²SCAN+rVV10": 0.04, "rev-vdW-DF2": 0.12}, {"member": "Cu_Ga in GaTe", "note": "HSE06's gap is 2.17 eV.", "HSE06": 0.03, "screened hybrid": 0.05, "r²SCAN+rVV10": 0.1, "rev-vdW-DF2": 0.2}, {"member": "Cu_Sn in SnO", "note": "HSE06's gap is 3.99 eV.", "HSE06": 0.48, "screened hybrid": 0.59, "r²SCAN+rVV10": 0.45, "rev-vdW-DF2": 0.23}, {"member": "Cu_Sn in SnS", "note": "HSE06's gap is 2.23 eV.", "HSE06": -0.52, "screened hybrid": -0.46, "r²SCAN+rVV10": -0.41, "rev-vdW-DF2": -0.35}, {"member": "Cu_Sn in SnSe", "note": "HSE06's gap is 1.60 eV. A carrier spreads over the cell, so this is a shallow, band-like level whose depth is mostly set by the cell's size, above all in the screened hybrid. In r²SCAN+rVV10 it moves by -0.19 eV from Γ to the zone's boundary.", "HSE06": -0.53, "screened hybrid": -0.57, "r²SCAN+rVV10": -0.41, "rev-vdW-DF2": -0.31}, {"member": "Cu_Ge in GeS", "note": "HSE06's gap is 2.46 eV.", "HSE06": -0.49, "screened hybrid": -0.44, "r²SCAN+rVV10": -0.31, "rev-vdW-DF2": -0.21}, {"member": "Cu_Ge in GeSe", "note": "HSE06's gap is 1.91 eV. The defect overlaps its images, so this value depends on the cell's size. In r²SCAN+rVV10 it moves by -0.13 eV from Γ to the zone's boundary. In rev-vdW-DF2 a carrier spreads over the cell, unlike in HSE06.", "HSE06": -0.47, "screened hybrid": -0.48, "r²SCAN+rVV10": -0.31, "rev-vdW-DF2": -0.26}, {"member": "Cu_Pd in PdS₂", "note": "HSE06's gap is 2.19 eV.", "HSE06": 0.97, "screened hybrid": 1.0, "r²SCAN+rVV10": 0.86, "rev-vdW-DF2": 0.75}], "agreement": {"margin": 0.1, "all methods": {"on_each_member's_sign": {"agree": 13, "disagree": 1, "too_close_to_tell": 10}, "on_each_pair's_order": {"agree": 163, "disagree": 27, "too_close_to_tell": 86}}, "screened hybrid against HSE06": {"on_each_member's_sign": {"agree": 15, "disagree": 0, "too_close_to_tell": 9}, "on_each_pair's_order": {"agree": 200, "disagree": 8, "too_close_to_tell": 68}, "mean_difference": -0.0275, "mean_absolute_difference_as_percent_of_the_mean_size": 33.4, "mean_absolute_difference_in_changes_between_members_as_percent_of_their_mean_size": 33.4}, "r²SCAN+rVV10 against HSE06": {"on_each_member's_sign": {"agree": 16, "disagree": 0, "too_close_to_tell": 8}, "on_each_pair's_order": {"agree": 196, "disagree": 6, "too_close_to_tell": 74}, "mean_difference": -0.0279, "mean_absolute_difference_as_percent_of_the_mean_size": 37.6, "mean_absolute_difference_in_changes_between_members_as_percent_of_their_mean_size": 37.6}, "rev-vdW-DF2 against HSE06": {"on_each_member's_sign": {"agree": 15, "disagree": 0, "too_close_to_tell": 9}, "on_each_pair's_order": {"agree": 188, "disagree": 11, "too_close_to_tell": 77}, "mean_difference": 0.0375, "mean_absolute_difference_as_percent_of_the_mean_size": 55.3, "mean_absolute_difference_in_changes_between_members_as_percent_of_their_mean_size": 48.3}}}]}